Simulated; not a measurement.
{"formula": "ThPt", "space_group": "Cmcm", "property": "orbital make-up of the electronic states", "method": {"name": "r²SCAN, with Löwdin's projections of the states", "program": "our DFT code", "known_error": "In our tests on 61 crystals, our DFT code and VASP agreed within 0.05 eV on a centre and 1 point on a share nine times in ten, but another choice of orbitals often changes a share by 10 to 60% of itself, and typically moves a centre by 0.1 eV, or by 0.3 for an early metal's d and 0.7 for a metal's p."}, "notes": ["Our DFT code projects the states on free atoms' orbitals, made orthogonal by Löwdin's method, and our own script averages over energy, so counts and shares are approximate.", "A shell's centre is the mean energy of the middle 80% of its filled states, over all its element's atoms, and its marks are the means around their 10% and 90% points. Its count includes its share of the bonds, so a formally empty shell has one too.", "Energies are from the Fermi level, and states are counted down to −12 eV, or −17 for Th 6d. A shell may have gaps between its marks, so its centre is a mean and needn't be a level. Weight in a distant band can pull a mark far out, and the centre too.", "Densities of states are of both spins, and are converged to about 5%, except beside narrow peaks and in dips. Those at the Fermi level are averaged over about 0.1 eV, so beside a steep edge they take in its tail.", "The rest of the states lies in shells that aren't named, such as most elements' outer s, or in no orbital, as between the atoms. Most metals' empty p shells aren't projected on, so their neighbours' counts and shares take in part of that weight.", "The d shell of Th is wide enough to take in part of the neighbours' states, so its weight in the filled states and at the Fermi level can be too high.", "The f shell of Th is empty in the free atom, so its count is mixed in from other states, and its weight in the filled states and at the Fermi level depends much on the projection.", "These states are calculated without spin–orbit coupling, which would split Pt 5d, Th 5f and Th 6d."], "values": {"filled_shells": {"Th 6d": {"electrons_per_atom": 2.7, "centre_eV": -2.92, "lower_mark_eV": -5.4, "upper_mark_eV": -0.4}, "Th 5f": {"electrons_per_atom": 0.5, "centre_eV": -2.55, "lower_mark_eV": -4.7, "upper_mark_eV": -0.3}, "Pt 5d": {"electrons_per_atom": 8.8, "centre_eV": -4.03, "lower_mark_eV": -5.0, "upper_mark_eV": -3.1}}, "states_at_the_fermi_level_per_eV_per_atom": 0.61, "mean_states_per_eV_per_atom_in_ranges_from_the_fermi_level": {"−1.5 to 0 eV": 0.57, "−0.3 to 0 eV": 0.65, "0 to 0.3 eV": 0.58, "0 to 1.5 eV": 1.14}, "shares_at_the_fermi_level_percent": {"Th 6d": 53, "Th 5f": 17, "Pt 5d": 8, "the rest": 22}, "states_at_the_fermi_level_per_eV_per_atom_of_its_element": {"Th 6d": 0.65, "Th 5f": 0.2, "Pt 5d": 0.1}}, "structure": {"cell": {"a": 3.934, "b": 11.284, "c": 4.446}, "sites": [["Th", "4c", 0, 0.136, 0.25], ["Pt", "4c", 0, 0.4037, 0.25]], "relaxed_in": "r²SCAN", "starting_structure": "a calculated one from the Materials Project"}, "ground_state": {"method": "r²SCAN", "program": "our DFT code", "energy_above_hull_meV_per_atom": 0, "magnetic_order": "none"}, "notes_on_the_results": {"notes": ["Within 1.5 eV of the Fermi level the density of states, per eV and atom and averaged over about 0.1 eV, is highest (1.80) at +1.15 eV. Within 1.5 eV of the Fermi level it is lowest (0.34) at the lower end of that range."]}, "run_times": {"this_property": ["Our DFT code, r²SCAN single point with density of states (4 atoms, 800 k-points, 4,860-point k-mesh for the density of states): 18 s on 16 vCPUs (AMD EPYC)."]}}